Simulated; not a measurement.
{"material": "R-3c Ni₃C(10-14) on Fm-3m Rh₂P(110)", "family": "joints between two conductors", "design": {"substrate": "Rh2P", "film": "Ni3C", "fit": 1}, "method": "One abrupt interface between two stoichiometric slabs in vacuum, at 0 K, with the film strained to the substrate. Indices are on the axes of each space group's standard setting. Each crystal was relaxed beforehand in r²SCAN+rVV10 in VASP. The learned potential PET-MAD ranked its faces and endings, and with D3 chose the arrangement, and but for magnetic metals and some other magnets set the film's thinning and inner displacements and each slab's far face, which DFT holds as they are. r²SCAN+rVV10 in our DFT code (PAW, 480 eV, dipole correction) relaxed up to 6 Å on each side of the interface, and the same atoms of each slab alone, for up to three pairs of endings. The values are those of the pair with the highest work of separation less the cost of its two cuts, which is the potential's less what the bare slabs gain in DFT.", "check_against_measurements": {"summary": "The works were compared with published values for 30 pairs. The 6 pairs of solid elements, whose values rest on estimated surface energies, were 0.27 J/m² off (root mean square), but the 24 of a metal on a carbide, nitride or boride, mostly measured as liquid drops and then raised by 28% (the median by which the solid metals' calculated surface energies exceed their liquids' measured surface tensions), were 1.3 J/m² too high on average, and their differences hardly beat predicting none (1.15 against 1.26 J/m²). The work functions of 41 faces, nearly all of elements, were 0.31 eV off, and 0.11 eV too low on average. Works between other compounds, and the distance, are unchecked. About a fifth of the library was added after this comparison: most of its magnets, ordered alloys and semimetals, every crystal of over 24 atoms, and those with Pr, Nd or a noble gas.", "properties": {"work of separation": {"bar": "missed, with an error in a change of 1.18 J/m², against a bar of 0.45 and 1.44 for predicting no change", "least_change_taken_as_resolved": "1.45 J/m²"}, "contact potential": {"bar": "missed, with an error in a change of 0.41 eV, against a bar of 0.30 and 0.82 for predicting no change", "least_change_taken_as_resolved": "0.45 eV"}}}, "warnings": ["Nothing tests how far the two crystals would react in time, or whether this interface could be grown. Other faces, endings or oxygen contents can give very different values."], "substrate": {"formula": "Rh2P", "space_group": "Fm-3m", "lattice_lengths_A": [5.498, 5.498, 5.498], "face": "(110)", "cells_in_the_ending": 1, "outer_planes_before_relaxing": "Rh₂P, Rh₂P at 1.9 Å", "on_the_relaxed_bare_face": "each element's outermost atom lies at a depth of 0.0 Å for P and 0.0 Å for Rh", "bare_work_function_eV": 4.92}, "film": {"formula": "Ni3C", "space_group": "R-3c", "lattice_lengths_A": [4.548, 4.548, 12.779], "face": "(10-14)", "cells_in_the_ending": 1, "outer_planes_before_relaxing": "Ni₂, Ni₂ at 0.9 Å, Ni₂C₂ at 1.7 Å, Ni₂ at 2.5 Å", "on_the_relaxed_bare_face": "each element's outermost atom lies at a depth of 0.0 Å for Ni and 1.3 Å for C", "note": "The lattice lengths are the unstrained crystal's, and the bare levels the strained film's.", "bare_work_function_eV": 4.3}, "fit": "2 cells of Ni₃C(10-14) on 3 of Rh₂P(110), with [20-2-1] along [1-1-2], in 64.1 Å² and 134 atoms; the film is strained by +4.7% and −0.4% in the plane and −2.4% along its normal", "values": {"work_of_separation_J_per_m2": 3.66, "shortest_distance_across_A": 2.04, "contact_potential_eV": -0.62}, "standard_errors": {"work_of_separation_J_per_m2": 0.15, "contact_potential_eV": 0.27, "shortest_distance_across_A": 0.01}, "definitions": {"work_of_separation_J_per_m2": "The energy to part the interface into two relaxed slabs, with the film still strained.", "shortest_distance_across_A": "The shortest distance between an atom of the substrate and one of the film.", "contact_potential_eV": "The film's work function less the substrate's, on the bare faces that join.", "standard_errors": "Rough allowances for tied endings, a field in a slab, charge in r²SCAN's bands or a semimetal's gap on the k-mesh. They aren't statistical, and leave out the method's own error."}, "search": ["the learned potential PET-MAD, with D3's dispersion, relaxed 30 placings of 3 pairs of endings, and has a work of separation of 3.98 J/m² for this one", "Rh₂P ends, before relaxing and in one cell of its face, in Rh₂P, Rh₂P at 1.9 Å", "Ni₃C ends, before relaxing and in one cell of its face, in Ni₂, Ni₂ at 0.9 Å, Ni₂C₂ at 1.7 Å, Ni₂ at 2.5 Å"], "other_endings": ["in the same DFT with Ni₃C ending in Ni₂, Ni₂C₂ at 0.8 Å, Ni₂ at 1.6 Å, Ni₂ at 2.5 Å, which ranks 0.09 J/m² behind: contact potential −0.07 eV and work of separation 3.37 J/m², with a bare work function of 4.85 eV for Ni₃C and Ni–P nearest across (its joined cell's furthest atom, of Ni, moved 0.33 Å)", "in the same DFT with Ni₃C ending in Ni₂C₂, Ni₂ at 0.8 Å, Ni₂ at 1.7 Å, Ni₂C₂ at 2.5 Å, which ranks 0.53 J/m² behind: contact potential +0.51 eV and work of separation 3.12 J/m², with a bare work function of 5.42 eV for Ni₃C and C–Rh nearest across (its joined cell's furthest atom, of C, moved 0.81 Å; less sure, for the start of a reaction or of mixing)", "another pair of endings ties with the first, in this ranking or in the potential's alone, so its values could have come first"], "bonding": "shortest distance across 2.04 Å (Ni–P, the film's atom first); contacts within 1.17 times their covalent radii and 0.7 Å of both atoms' shortest: Ni–P 6.2 per nm² at 2.04–2.32 Å, Ni–Rh 29.6 per nm² at 2.47–2.94 Å", "structure": {"cell_A": [[3.888, 5.498, 0.0], [-7.775, 5.498, 0.0], [0.0, 0.0, 35.84]], "symbols": "Rh Rh P Rh Rh P Rh Rh P Rh Rh P Rh Rh P Rh Rh P Rh Rh P Rh Rh P Rh Rh P Rh Rh P Rh Rh P Rh Rh P Rh Rh P Rh Rh P Rh Rh P Rh Rh P Rh Rh P Rh Rh P Ni Ni C C Ni Ni Ni Ni Ni Ni C C Ni Ni Ni Ni Ni Ni C C Ni Ni Ni Ni Ni Ni C C Ni Ni Ni Ni Ni Ni C C Ni Ni Ni Ni Ni Ni C C Ni Ni Ni Ni Ni Ni C C Ni Ni Ni Ni Ni Ni C C Ni Ni Ni Ni Ni Ni C C Ni Ni Ni Ni Ni Ni C C Ni Ni Ni Ni", "substrate_atoms": 54, "positions_from_the_learned_potential_A": [[-3.89, 4.12, 6.82], [-3.89, 6.87, 6.82], [-1.94, 8.25, 6.84], [-1.94, 6.87, 8.73], [-5.83, 4.13, 8.73], [-3.89, 5.5, 8.68], [-3.89, 9.62, 10.64], [-0.0, 6.87, 10.64], [-1.94, 8.25, 10.65], [-1.95, 6.87, 12.61], [-1.94, 9.61, 12.56], [-3.89, 5.5, 12.6], [-3.88, 9.54, 14.4], [-3.86, 6.85, 14.62], [-1.92, 8.2, 14.6], [-1.78, 6.85, 16.6], [-1.97, 9.61, 16.49], [-3.93, 5.47, 16.54], [-3.89, 9.62, 6.82], [-0.0, 1.38, 6.82], [-5.83, 8.25, 6.84], [-5.83, 6.87, 8.73], [1.94, 4.13, 8.73], [0.0, 0.0, 8.68], [0.0, 4.13, 10.64], [-3.89, 6.87, 10.64], [1.94, 2.75, 10.65], [-5.8, 6.87, 12.59], [1.93, 4.12, 12.57], [-3.88, 10.99, 12.51], [0.03, 4.13, 14.54], [-0.04, 1.41, 14.37], [-5.83, 8.24, 14.56], [-5.98, 6.82, 16.38], [2.04, 4.06, 16.58], [3.84, 5.46, 16.07], [0.0, 4.12, 6.82], [-0.0, 6.87, 6.82], [-1.94, 2.75, 6.84], [1.94, 6.87, 8.73], [-1.94, 4.13, 8.73], [0.0, 5.5, 8.68], [-3.89, 4.13, 10.64], [-0.0, 1.37, 10.64], [-1.94, 2.75, 10.65], [1.92, 6.88, 12.55], [-1.94, 4.13, 12.6], [0.0, 5.5, 12.57], [-3.94, 4.13, 14.51], [0.03, 6.89, 14.49], [-1.96, 2.8, 14.51], [-1.86, 1.42, 16.47], [-2.03, 4.13, 16.4], [0.17, 5.58, 16.35], [-3.97, 10.28, 28.91], [-4.84, 6.76, 28.91], [-4.5, 8.54, 29.02], [-6.3, 5.69, 29.02], [-5.42, 4.24, 28.35], [1.62, 3.38, 28.35], [-3.49, 8.32, 27.51], [-6.85, 6.57, 27.51], [-4.29, 5.96, 26.64], [2.85, 5.03, 26.64], [-0.74, 1.37, 26.68], [1.24, 4.1, 26.68], [-5.62, 8.13, 25.94], [-6.32, 4.5, 25.94], [0.13, 1.21, 25.03], [-3.09, 7.61, 25.03], [-4.47, 9.81, 24.28], [-5.11, 6.14, 24.28], [-4.79, 7.98, 24.28], [-6.73, 5.23, 24.28], [-1.94, 9.25, 23.51], [1.3, 2.84, 23.51], [-3.94, 7.79, 22.63], [-7.2, 6.0, 22.65], [-4.67, 5.42, 21.84], [2.47, 4.51, 21.87], [-1.14, 0.85, 21.87], [0.85, 3.56, 21.87], [-5.97, 7.62, 21.07], [-2.8, 9.47, 21.13], [-0.15, 0.7, 20.33], [-3.49, 7.07, 20.23], [-4.88, 9.31, 19.43], [-5.46, 5.61, 19.3], [-5.15, 7.47, 19.36], [-3.19, 10.15, 19.45], [-2.29, 8.68, 18.78], [0.98, 2.33, 18.63], [-4.05, 7.33, 17.85], [-0.03, 0.18, 18.1], [-0.09, 7.53, 28.91], [-0.95, 4.01, 28.91], [-0.62, 5.79, 29.02], [-2.41, 2.94, 29.02], [-1.53, 1.49, 28.35], [-2.27, 6.13, 28.35], [0.4, 5.57, 27.51], [-2.96, 3.82, 27.51], [-0.4, 3.21, 26.64], [-1.03, 7.78, 26.64], [-4.62, 4.12, 26.68], [-2.65, 6.85, 26.68], [-1.73, 5.38, 25.94], [-2.43, 1.76, 25.94], [-3.76, 3.96, 25.03], [0.79, 4.86, 25.03], [-0.58, 7.07, 24.28], [-1.22, 3.39, 24.28], [-0.9, 5.23, 24.28], [-2.85, 2.48, 24.28], [1.94, 6.5, 23.51], [-2.59, 5.59, 23.51], [-0.05, 5.06, 22.64], [-3.3, 3.23, 22.63], [-0.8, 2.69, 21.87], [-1.41, 7.24, 21.85], [-4.99, 3.58, 21.85], [-3.04, 6.32, 21.86], [-2.13, 4.86, 21.06], [1.07, 6.75, 21.08], [-4.11, 3.41, 20.2], [0.35, 4.33, 20.29], [-1.02, 6.52, 19.37], [-1.6, 2.79, 19.31], [-1.34, 4.66, 19.38], [0.63, 7.43, 19.34], [1.51, 5.91, 18.77], [-3.02, 5.11, 18.64], [-0.16, 4.32, 18.0], [-3.82, 2.8, 17.8]], "relaxed_positions_A": [[-3.89, 4.12, 6.82], [-3.89, 6.87, 6.82], [-1.94, 8.25, 6.84], [-1.94, 6.87, 8.73], [-5.83, 4.13, 8.73], [-3.89, 5.5, 8.68], [-3.89, 9.62, 10.64], [-0.0, 6.87, 10.64], [-1.94, 8.25, 10.65], [-1.95, 6.88, 12.62], [-1.95, 9.62, 12.56], [-3.89, 5.5, 12.6], [-3.88, 9.54, 14.43], [-3.85, 6.85, 14.65], [-1.92, 8.19, 14.62], [-1.77, 6.85, 16.66], [-1.96, 9.61, 16.5], [-3.92, 5.47, 16.55], [-3.89, 9.62, 6.82], [-0.0, 1.38, 6.82], [-5.83, 8.25, 6.84], [-5.83, 6.87, 8.73], [1.94, 4.13, 8.73], [0.0, 0.0, 8.68], [0.0, 4.13, 10.64], [-3.89, 6.87, 10.64], [1.94, 2.75, 10.65], [-5.79, 6.88, 12.6], [1.93, 4.13, 12.58], [-3.88, 10.99, 12.52], [0.05, 4.13, 14.58], [-0.04, 1.4, 14.39], [-5.83, 8.23, 14.57], [-5.98, 6.83, 16.4], [2.05, 4.06, 16.66], [3.85, 5.45, 16.1], [0.0, 4.12, 6.82], [-0.0, 6.87, 6.82], [-1.94, 2.75, 6.84], [1.94, 6.87, 8.73], [-1.94, 4.13, 8.73], [0.0, 5.5, 8.68], [-3.89, 4.13, 10.64], [-0.0, 1.37, 10.64], [-1.94, 2.75, 10.65], [1.92, 6.88, 12.55], [-1.94, 4.13, 12.61], [-0.0, 5.5, 12.58], [-3.95, 4.13, 14.51], [0.04, 6.9, 14.52], [-1.95, 2.79, 14.51], [-1.84, 1.41, 16.52], [-2.05, 4.09, 16.41], [0.18, 5.58, 16.38], [-3.96, 10.29, 28.94], [-4.83, 6.78, 28.94], [-4.49, 8.56, 29.05], [-6.29, 5.7, 29.05], [-5.41, 4.26, 28.38], [1.63, 3.4, 28.38], [-3.48, 8.34, 27.54], [-6.84, 6.59, 27.54], [-4.27, 5.98, 26.67], [2.87, 5.05, 26.67], [-0.72, 1.39, 26.71], [1.25, 4.12, 26.71], [-5.6, 8.15, 25.97], [-6.3, 4.52, 25.97], [0.14, 1.23, 25.06], [-3.08, 7.63, 25.06], [-4.46, 9.83, 24.31], [-5.1, 6.16, 24.31], [-4.78, 8.0, 24.31], [-6.72, 5.25, 24.31], [-1.93, 9.27, 23.54], [1.31, 2.86, 23.54], [-3.93, 7.81, 22.66], [-7.19, 6.01, 22.68], [-4.66, 5.43, 21.87], [2.47, 4.51, 21.88], [-1.14, 0.85, 21.89], [0.86, 3.56, 21.9], [-5.95, 7.62, 21.11], [-2.8, 9.48, 21.16], [-0.15, 0.71, 20.35], [-3.49, 7.08, 20.26], [-4.87, 9.31, 19.46], [-5.47, 5.62, 19.36], [-5.16, 7.48, 19.39], [-3.18, 10.14, 19.47], [-2.28, 8.69, 18.78], [0.97, 2.33, 18.67], [-4.05, 7.31, 17.89], [-0.03, 0.16, 18.13], [-0.08, 7.54, 28.94], [-0.94, 4.03, 28.94], [-0.6, 5.81, 29.05], [-2.4, 2.96, 29.05], [-1.52, 1.51, 28.38], [-2.26, 6.15, 28.38], [0.41, 5.59, 27.54], [-2.95, 3.84, 27.54], [-0.39, 3.23, 26.67], [-1.02, 7.8, 26.67], [-4.61, 4.14, 26.71], [-2.64, 6.87, 26.71], [-1.72, 5.4, 25.97], [-2.42, 1.77, 25.97], [-3.75, 3.98, 25.06], [0.81, 4.88, 25.06], [-0.57, 7.08, 24.31], [-1.21, 3.41, 24.31], [-0.89, 5.25, 24.31], [-2.83, 2.5, 24.31], [1.95, 6.52, 23.54], [-2.57, 5.61, 23.54], [-0.04, 5.06, 22.66], [-3.29, 3.24, 22.65], [-0.79, 2.68, 21.9], [-1.4, 7.25, 21.87], [-4.98, 3.59, 21.87], [-3.03, 6.33, 21.89], [-2.11, 4.86, 21.11], [1.06, 6.75, 21.12], [-4.11, 3.43, 20.22], [0.35, 4.31, 20.3], [-1.03, 6.53, 19.41], [-1.61, 2.8, 19.39], [-1.35, 4.67, 19.42], [0.63, 7.42, 19.38], [1.51, 5.9, 18.81], [-3.01, 5.11, 18.66], [-0.19, 4.31, 18.02], [-3.79, 2.78, 17.84]], "largest_force_eV_per_A": 0.018}, "run_times": ["structure search with the learned potential PET-MAD and D3 (134 atoms): 287 s on 16 vCPUs (AMD EPYC).", "r²SCAN+rVV10 relaxation of a slab in our DFT code, 7 runs (54 to 134 atoms): 81 to 851 s each on 16 vCPUs (AMD EPYC, Intel Xeon).", "r²SCAN+rVV10 single point of a slab in our DFT code, 7 runs (54 to 134 atoms): 66 to 447 s each on 16 vCPUs (AMD EPYC)."]}